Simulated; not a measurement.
{"formula": "Te", "space_group": "R-3", "property": "point defect", "of": {"defect": "interstitial Te"}, "method": {"name": "HSE06 supercell at one k-point, with the atoms held where r²SCAN+rVV10 left them after a search in PBEsol, and corrected for its size", "program": "VASP 6.6.1, with our DFT code for the band gap and the permittivities, and pydefect 0.10.1 for the correction"}, "notes": ["Charges from 0 to −2 were calculated, in a supercell of 48 atoms whose images lie 12.2 Å apart. There, at one mean-value k-point, away from Γ, VASP relaxed ten defect structures with PBEsol, and then, with r²SCAN+rVV10, the best at each charge that the defect held. A relaxation stops, often at its first step in the second functional, once it is predicted to gain under 4 meV more in the first or 8 meV in the second, and that gain is counted. One that runs out of steps may have up to 50 meV left. The size correction (after Kumagai and Oba) uses a static permittivity of 20 to 68 by axis.", "Only the nearest neighbours are listed, so longer bonds may be left out.", "The remaining notes are on the crystal's structure and ground state.", "Without spin–orbit coupling, a narrow gap in r²SCAN+rVV10 of a compound of Sb, Te, Hg or Tl can be too wide as well as too narrow."], "caution": "Some of these results are doubtful; see the notes after them.", "structure": {"cell": {"a": 12.228, "c": 4.813}, "sites": [["Te", "18f", 0.0377, 0.2191, 0.1476]], "relaxed_in": "r²SCAN+rVV10", "starting_structure": "a calculated one from the Alexandria database"}, "values": {"host_band_gap_eV": 0.89, "stable_charges": null, "transition_levels": [{"charges": "0/-2", "above_valence_band_eV": null, "below_conduction_band_eV": null}]}, "ground_state": {"method": "r²SCAN+rVV10", "program": "our DFT code", "energy_above_hull_meV_per_atom": 27, "magnetic_order": "none"}, "notes_on_the_results": {"notes": ["VASP then ran HSE06 on two of the defect's structures and on the perfect cell, with the atoms held. Those are the states that were stable in r²SCAN or might become so, and the hybrid hasn't tested any other charge. The valence-band top is the perfect cell's highest level, moved by r²SCAN's step from its k-point to the true top, and the gap of 0.9 eV is HSE06's by our DFT code. These values leave out spin–orbit coupling, which narrows the ground state's gap by 0.02 eV.", "The study in r²SCAN has these doubts. A separate search, for the crystal's doping limits, found this defect lower, with a formation energy at the valence-band top of 0.97 eV at a charge of +4, 0.96 eV at +3 and 0.32 eV at +2. So which charges are stable isn't settled, nor is any level or energy that this undercuts. The hybrid ran only on its structures, so a level beside a charge of +4, +3 and +2 isn't settled here either.", "As the Fermi level rises through the gap, the defect's charge seems to go from 0 to −2. (0/−2) isn't settled: at a charge of −1, not every starting structure settled in the search for a distortion that traps its hole. Whatever that state's energy, the charges 0 and −2 cross 0.71 eV above the valence-band top and 0.18 eV below the conduction-band bottom. The charge of 0 may not be stable at all, since the state at a charge of −1 may lie lower. No positive state was found to be stable in the gap.", "Counting from the valence-band top, the study from r²SCAN+rVV10's energies, in the same gap, has (0/−2) unsettled at 0.58 eV.", "At a charge of −2, it has 6 Te at 3.11 to 3.21 Å. At a charge of 0, it has 6 Te at 2.94 to 3.27 Å.", "At a charge of 0 at least one starting structure didn't settle, or rearranged the whole cell, and is left out. No run was made at a positive charge, since the search stops where PBEsol shows no level of the defect's own for more holes, so such a state isn't ruled out. Not every starting structure settled in the search for a distortion that traps a hole at a charge of −2, so a lower state at a charge of −1 may have been missed.", "The remaining notes are on the crystal's structure and ground state.", "The crystal lies 27 meV per atom above another structure of this formula, a measured one (COD 9008580) in space group P3_221, whose strongest bonds, judged by their lengths, form chains."], "on_the_method": {"known_error": "This sort of defect wasn't checked systematically, but donors' levels deeper than 0.1 eV were 0.3 eV from measured ones on average, and anion vacancies' 0.5 eV."}}, "run_times": {"this_property": ["Our DFT code, r²SCAN single point, 2 runs (6 atoms): 6 s (54 k-points) and 9 s (200 k-points) on 4 vCPUs (AMD EPYC).", "Our DFT code, r²SCAN single point with band energies, 6 runs (6 atoms, 112 k-points): from 7 s (bands at 23 k-points) to 18 s (bands at 135 k-points) on 4 vCPUs (AMD EPYC), summing to 63 s.", "Our DFT code, HSE06 single point with band energies (6 atoms, 112 k-points, bands at 12 k-points): 2.9 min on 16 vCPUs (AMD EPYC).", "Our DFT code, r²SCAN single point with band energies (6 atoms, 112 k-points, bands at 4 k-points): 7 s on 4 vCPUs (AMD EPYC).", "Our DFT code, r²SCAN DFPT Γ-point phonons, permittivity and Born charges with their ground state (6 atoms, 200 k-points, 2,048-point k-mesh for the density and further k-points of its own for the field's response): 2.1 min on 16 vCPUs (AMD EPYC).", "pydefect, finite-size charge corrections, 6 runs: 2 to 4 s each on 4 vCPUs (Intel Xeon), summing to 15 s.", "Its runs, timed or not, include those on the perfect crystal, and the semilocal search for the defect's structures."]}}